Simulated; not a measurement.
{"formula": "HfZrFe2Ir2Al2", "space_group": "P-4m2", "property": "electric field gradients and quadrupole couplings", "method": {"name": "r²SCAN", "program": "dft", "known_error": "These runs use's own PAW data, which differ from the ground state's."}, "notes": ["The gradients are for atoms at rest. Vzz is the tensor's principal value of largest size. A coupling is the size of eQVzz/h, for the isotope's tabulated quadrupole moment Q (Stone, IAEA, INDC(NDS)-0833, 2021). A site's number counts its element's sites in the structure's order.", "Spin–orbit coupling is left out, which can move the gradients at and beside Hf and Ir. In our tests it moved some heavy elements' by next to nothing, and Bi's in Bi₂Se₃ by over half.", "The remaining notes are on the crystal's structure and ground state.", "r²SCAN puts the magnetic metals Cr, Fe and Co too low in energy beside many of their compounds, so one that has been made can seem unstable, most of all where that element is among its competing phases.", "In an intermetallic compound, boride, carbide or silicide of a transition metal, the gap in r²SCAN can be too wide as well as too narrow."], "caution": "Some of these results are doubtful; see the notes after them.", "structure": {"cell": {"a": 4.359, "c": 6.166}, "sites": [["Hf", "1a", 0, 0, 0], ["Zr", "1c", 0.5, 0.5, 0.5], ["Fe", "2g", 0, 0.5, 0.2486], ["Ir", "2g", 0, 0.5, 0.7518], ["Al", "1b", 0.5, 0.5, 0], ["Al", "1d", 0, 0, 0.5]], "relaxed_in": "r²SCAN", "starting_structure": "a calculated one from the Open Quantum Materials Database"}, "values": {"sites": {"Hf": {"Vzz_1e21_V_per_m2": -0.02, "asymmetry": 0.0, "isotope": "177Hf", "quadrupole_coupling_size_MHz": 1.6, "highest_NQR_line_MHz": 0.343}, "Zr": {"Vzz_1e21_V_per_m2": 0.042, "asymmetry": 0.0, "isotope": "91Zr", "quadrupole_coupling_size_MHz": 0.18, "highest_NQR_line_MHz": 0.054}, "Fe": {"Vzz_1e21_V_per_m2": -0.23, "asymmetry": 0.97}, "Ir": {"Vzz_1e21_V_per_m2": -0.85, "asymmetry": 0.81, "Vzz_axis": "at right angles to c", "isotope": "191Ir", "quadrupole_coupling_size_MHz": 16.9, "highest_NQR_line_MHz": 9.31}, "Al1": {"Vzz_1e21_V_per_m2": -0.154, "asymmetry": 0.0, "isotope": "27Al", "quadrupole_coupling_size_MHz": 0.545, "highest_NQR_line_MHz": 0.164}, "Al2": {"Vzz_1e21_V_per_m2": 0.157, "asymmetry": 0.0, "isotope": "27Al", "quadrupole_coupling_size_MHz": 0.555, "highest_NQR_line_MHz": 0.166}}}, "ground_state": {"method": "r²SCAN", "program": "dft", "energy_above_hull_meV_per_atom": 87, "magnetic_order": "none"}, "notes_on_the_results": {"notes": ["By Löwdin's projections in the DFT code, Ir's d orbitals hold 8.02 electrons, and dxy + dx²−y² − (dxz + dyz)/2 − dz² is 0.00, with z along the axis of Vzz. These counts move charge from anions to cations, so they compare only between sites with like neighbours, and to about 0.03 electron. A positive imbalance makes Vzz more positive, but uneven p orbitals, which aren't counted, often outweigh it.", "The gradient at Ir is less sure than the known error says.", "Where the asymmetry is near 1, Vzz's sign and axis say little."]}, "run_times": {"this_property": ["r²SCAN single point with electric field gradients (8 atoms, 360 k-points): 24 s on 4 vCPUs (Intel Xeon).", "r²SCAN single point (8 atoms, 360 k-points): 25 s on 4 vCPUs (AMD EPYC).", "Together these used 3.3 vCPU-minutes."]}}